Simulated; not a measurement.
{"formula": "CaZrO3", "space_group": "Pnma", "property": "vacancy", "of": {"defect": "O vacancy", "site": ["O", "8d", 0.2002, 0.5573, 0.6976], "charge": 0}, "method": {"name": "r²SCAN supercell, relaxed in a fixed cell", "program": "dft", "known_error": "In 25 pure metals the vacancy's energy was 0.3 eV from the measured one on average and up to 1.1 eV off, and O's in twelve oxides 0.8 eV and up to 1.9; no alloy or metallic compound was checked, and of magnetic compounds only two oxides, whose O vacancies were 0.3 and 0.9 eV too high."}, "notes": ["It is in a supercell of 80 atoms that repeats every 11.2 Å.", "In the compound the chemical potential of O is at most its element's, and wherever it is lower, the vacancy costs less by as much.", "Only the neutral defect was calculated, though in a crystal with a gap a charged one may cost less.", "An element's sites are numbered in the order in which the structure lists them.", "The remaining notes are on the crystal's structure and ground state.", "The gap in r²SCAN is typically 20 to 30% too narrow, by our tests."], "caution": "The crystal's structure or ground state is in some doubt; see the notes after the results.", "structure": {"cell": {"a": 5.77, "b": 8.013, "c": 5.579}, "sites": [["Ca", "4c", 0.0516, 0.25, 0.4861], ["Zr", "4a", 0, 0, 0], ["O", "4c", 0.4583, 0.25, 0.6079], ["O", "8d", 0.2002, 0.5573, 0.6976]], "relaxed_in": "r²SCAN", "starting_structure": "a measured one from the Crystallography Open Database"}, "values": {"formation_energy_with_its_atom_put_in_its_element_eV": 7.15, "the_same_with_no_atom_moved_eV": 7.2, "element_as": "O₂ molecules", "change_of_net_moment_muB": 0.0}, "ground_state": {"method": "r²SCAN", "program": "dft", "energy_above_hull_meV_per_atom": 0, "magnetic_order": "none"}, "notes_on_the_results": {"notes": ["Of the sites that DFT relaxed, the cheapest is O2.", "Relaxing moves the nearest atoms: 2 Zr by under 0.01 Å on average; 1 Ca by 0.02 Å outwards.", "The crystal's gap in r²SCAN is 4.58 eV, and the vacancy leaves 2.0 electrons in it, about 3.5 eV above the valence band.", "A learned potential (PET-OMat) gave DFT its first guesses, and found no other low minimum by pushing the atoms around this vacancy. Also relaxed: O1, 0.01 eV higher (its largest move is Ca's 0.07 Å and its highest filled level lies about 3.5 eV above the valence band).", "The remaining notes are on the crystal's structure and ground state.", "Learned potentials relaxed some other structures of this formula and put them higher, and DFT didn't calculate them, so one may still be lower."]}, "run_times": {"this_property": ["The learned potential PET-OMat, relaxations of a supercell with a vacancy (79 atoms, 2 defect positions): 37 s on 16 vCPUs (Intel Xeon).", "r²SCAN relaxation in a fixed cell, 3 runs (8 k-points): from 69 s (80 atoms, 4 steps) to 3.3 min (79 atoms, 5 steps) on 16 vCPUs, summing to 5.8 min.", "r²SCAN single point, 8 runs (79 atoms): from 25 s (16 k-points) to 5.5 min (8 k-points, spin-polarised) on 16 vCPUs, summing to 14 min.", "r²SCAN single point, 2 runs (20 atoms): 5 s (32 k-points) and 7 s (64 k-points) on 4 vCPUs (AMD EPYC).", "Together these used 5.6 vCPU-hours.", "Its runs, timed or not, include those on the perfect crystal, but not any shared ones behind its element's energy."]}}